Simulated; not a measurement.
{"series": "A free film of a compound in the phase polar orthorhombic (Pca2₁) with (001) faces, 6 layers of cations thick, at its crystal's own lattice, with 2 × (H2O taken up) on each face of the cell", "what_changes": "the compound", "about": "These values are gathered from the members' own records, and the series may have further members that aren't given here. A pair of members is compared in the methods that have both. The methods disagree on it if two put it in opposite orders, each by more than any stated margin, and it's otherwise too close to tell if one is within that margin. Signs are counted likewise. A percentage is null where the mean size is within the margin. Agreement between methods doesn't show that they're right.", "quantities": [{"quantity": "the film's energy over the compound's usual crystal, against free H2O at 0 K, in meV per cation", "methods_and_checks": ["Single points, in VASP unless another code is named, on r²SCAN+rVV10 structures that the learned potential PET-MAD searched, at 0 K with static nuclei. One-shot HSE06 is HSE06's energy and levels on r²SCAN+rVV10's orbitals, without self-consistency. r²SCAN+rVV10's adsorption energies of water, with no vibrations, against 10 heats measured on oxides' powders: 39% off on average (our mark is 25%), and 10 are too large in size; the changes between them are 59% off (mark 50%), and 26 of 33 go the right way. This missed our marks. r²SCAN+rVV10's adsorption energies of water and ammonia, with no vibrations, against 6 from thermal desorption off single faces of TiO2 and MgO: 24% off on average (our mark is 25%), and 5 are too large in size; the changes between them are 40% off (mark 50%), and 6 of 6 go the right way. This met our marks. r²SCAN+rVV10's surface energies with water, against 7 measured on powders: 62% off on average (our mark is 25%), and 0 are too large in size; the changes between them are 92% off (mark 50%), and 13 of 17 go the right way. This missed our marks. A search with twice the effort, from another seed, found a lower form, by over 0.02 J/m², in 3 of 34 films with an ending or moved ions that keep their phase. The largest gain was 0.09 J/m², or 8% of their mean surface energy. The records give the forms so found, but a film with no such start may have missed as much."], "members": [{"member": "HfO2", "note": "It has left its phase, as it was cut, and its middle fits the monoclinic (P2₁/c) crystal. The first empty level of the film lies so near the vacuum's that it may be a state of the vacuum.", "r²SCAN+rVV10": 12.9, "r²SCAN": 7.2, "PBEsol": -3.7, "LDA": -116.2, "one-shot HSE06": 33.6, "HSE06": 31.6}, {"member": "ZrO2", "note": "It has left its phase, as it was cut.", "r²SCAN+rVV10": -2.8, "r²SCAN": -6.5, "PBEsol": -19.1, "LDA": -125.8, "one-shot HSE06": 18.3, "HSE06": 17.0}, {"member": "Hf0.5Zr0.5O2", "note": "It has left its phase, as it was cut, and its middle fits the monoclinic (P2₁/c) crystal.", "r²SCAN+rVV10": 5.1, "r²SCAN": 0.1, "PBEsol": -11.9, "LDA": -120.7, "one-shot HSE06": 24.8, "HSE06": 23.2}], "agreement": {"margin": 3.0, "all methods": {"on_each_member's_sign": {"agree": 0, "disagree": 3}, "on_each_pair's_order": {"agree": 3, "disagree": 0}}, "r²SCAN against r²SCAN+rVV10": {"on_each_member's_sign": {"agree": 1, "disagree": 0, "too_close_to_tell": 2}, "on_each_pair's_order": {"agree": 3, "disagree": 0}, "mean_difference": -4.8, "mean_absolute_difference_as_percent_of_the_mean_size": 69.2, "mean_absolute_difference_in_changes_between_members_as_percent_of_their_mean_size": 12.7}, "PBEsol against r²SCAN+rVV10": {"on_each_member's_sign": {"agree": 0, "disagree": 2, "too_close_to_tell": 1}, "on_each_pair's_order": {"agree": 3, "disagree": 0}, "mean_difference": -16.6, "mean_absolute_difference_as_percent_of_the_mean_size": 239.9, "mean_absolute_difference_in_changes_between_members_as_percent_of_their_mean_size": 4.5}, "LDA against r²SCAN+rVV10": {"on_each_member's_sign": {"agree": 0, "disagree": 2, "too_close_to_tell": 1}, "on_each_pair's_order": {"agree": 3, "disagree": 0}, "mean_difference": -126.0, "mean_absolute_difference_as_percent_of_the_mean_size": 1816.8, "mean_absolute_difference_in_changes_between_members_as_percent_of_their_mean_size": 38.9}, "one-shot HSE06 against r²SCAN+rVV10": {"on_each_member's_sign": {"agree": 2, "disagree": 0, "too_close_to_tell": 1}, "on_each_pair's_order": {"agree": 3, "disagree": 0}, "mean_difference": 20.5, "mean_absolute_difference_as_percent_of_the_mean_size": 295.7, "mean_absolute_difference_in_changes_between_members_as_percent_of_their_mean_size": 8.9}, "HSE06 against r²SCAN+rVV10": {"on_each_member's_sign": {"agree": 2, "disagree": 0, "too_close_to_tell": 1}, "on_each_pair's_order": {"agree": 3, "disagree": 0}, "mean_difference": 18.9, "mean_absolute_difference_as_percent_of_the_mean_size": 272.1, "mean_absolute_difference_in_changes_between_members_as_percent_of_their_mean_size": 10.8}}}, {"quantity": "the film's gap, in eV", "methods_and_checks": ["Single points, in VASP unless another code is named, on r²SCAN+rVV10 structures that the learned potential PET-MAD searched, at 0 K with static nuclei. One-shot HSE06 is HSE06's energy and levels on r²SCAN+rVV10's orbitals, without self-consistency. The crystals' ionisation energies in HSE06, one-shot or self-consistent, against 9 from photoemission on oxides and GaN: 7% off on average (our mark is 10%), and 3 are too large in size; the changes between them are 71% off (mark 50%), and 24 of 27 go the right way. This missed our marks. A search with twice the effort, from another seed, found a lower form, by over 0.02 J/m², in 3 of 34 films with an ending or moved ions that keep their phase. The largest gain was 0.09 J/m², or 8% of their mean surface energy. The records give the forms so found, but a film with no such start may have missed as much. With hydrogen on the faces, the levels depend on which of several nearly tied arrangements is lowest. In 33 of our first 94 watered films with several forms, those within 0.1 eV of each other differed by over 0.5 eV in the vacuum's step, and by up to 1.9 eV, or 30% of an ionisation energy. One-shot gaps are wider than self-consistent ones by 10% in TiO2, 32% in CeO2, and within 5% of them in our other compounds that had both."], "members": [{"member": "HfO2", "note": "It has left its phase, as it was cut, and its middle fits the monoclinic (P2₁/c) crystal. The first empty level of the film lies so near the vacuum's that it may be a state of the vacuum.", "r²SCAN+rVV10": 4.29, "one-shot HSE06": 5.0, "HSE06": 4.93}, {"member": "ZrO2", "note": "It has left its phase, as it was cut.", "r²SCAN+rVV10": 4.54, "one-shot HSE06": 5.48, "HSE06": 5.27}, {"member": "Hf0.5Zr0.5O2", "note": "It has left its phase, as it was cut, and its middle fits the monoclinic (P2₁/c) crystal.", "r²SCAN+rVV10": 4.44, "one-shot HSE06": 5.2, "HSE06": 5.09}], "agreement": {"margin": 0.05, "all methods": {"on_each_member's_sign": {"agree": 3, "disagree": 0}, "on_each_pair's_order": {"agree": 3, "disagree": 0}}, "one-shot HSE06 against r²SCAN+rVV10": {"on_each_member's_sign": {"agree": 3, "disagree": 0}, "on_each_pair's_order": {"agree": 3, "disagree": 0}, "mean_difference": 0.803, "mean_absolute_difference_as_percent_of_the_mean_size": 18.2, "mean_absolute_difference_in_changes_between_members_as_percent_of_their_mean_size": 92.0}, "HSE06 against r²SCAN+rVV10": {"on_each_member's_sign": {"agree": 3, "disagree": 0}, "on_each_pair's_order": {"agree": 3, "disagree": 0}, "mean_difference": 0.673, "mean_absolute_difference_as_percent_of_the_mean_size": 15.2, "mean_absolute_difference_in_changes_between_members_as_percent_of_their_mean_size": 36.0}}}, {"quantity": "the vacuum's level beside the polarisation's negative face, over that beside its positive one, in eV", "methods_and_checks": ["Single points, in VASP unless another code is named, on r²SCAN+rVV10 structures that the learned potential PET-MAD searched, at 0 K with static nuclei. One-shot HSE06 is HSE06's energy and levels on r²SCAN+rVV10's orbitals, without self-consistency. It hasn't been checked against measurements. A search with twice the effort, from another seed, found a lower form, by over 0.02 J/m², in 3 of 34 films with an ending or moved ions that keep their phase. The largest gain was 0.09 J/m², or 8% of their mean surface energy. The records give the forms so found, but a film with no such start may have missed as much. With hydrogen on the faces, the levels depend on which of several nearly tied arrangements is lowest. In 33 of our first 94 watered films with several forms, those within 0.1 eV of each other differed by over 0.5 eV in the vacuum's step, and by up to 1.9 eV, or 30% of an ionisation energy."], "members": [{"member": "HfO2", "note": "It has left its phase, as it was cut, and its middle fits the monoclinic (P2₁/c) crystal. The first empty level of the film lies so near the vacuum's that it may be a state of the vacuum.", "r²SCAN+rVV10": 0.45, "r²SCAN": 0.45, "PBEsol": 0.45, "LDA": 0.45}, {"member": "ZrO2", "note": "It has left its phase, as it was cut.", "r²SCAN+rVV10": 0.34, "r²SCAN": 0.34, "PBEsol": 0.34, "LDA": 0.35}, {"member": "Hf0.5Zr0.5O2", "note": "It has left its phase, as it was cut, and its middle fits the monoclinic (P2₁/c) crystal.", "r²SCAN+rVV10": 0.44, "r²SCAN": 0.44, "PBEsol": 0.43, "LDA": 0.44}], "agreement": {"margin": 0.05, "all methods": {"on_each_member's_sign": {"agree": 3, "disagree": 0}, "on_each_pair's_order": {"agree": 2, "disagree": 0, "too_close_to_tell": 1}}, "r²SCAN against r²SCAN+rVV10": {"on_each_member's_sign": {"agree": 3, "disagree": 0}, "on_each_pair's_order": {"agree": 2, "disagree": 0, "too_close_to_tell": 1}, "mean_difference": 0.0, "mean_absolute_difference_as_percent_of_the_mean_size": 0.0, "mean_absolute_difference_in_changes_between_members_as_percent_of_their_mean_size": 0.0}, "PBEsol against r²SCAN+rVV10": {"on_each_member's_sign": {"agree": 3, "disagree": 0}, "on_each_pair's_order": {"agree": 2, "disagree": 0, "too_close_to_tell": 1}, "mean_difference": -0.00333, "mean_absolute_difference_as_percent_of_the_mean_size": 0.8, "mean_absolute_difference_in_changes_between_members_as_percent_of_their_mean_size": 9.1}, "LDA against r²SCAN+rVV10": {"on_each_member's_sign": {"agree": 3, "disagree": 0}, "on_each_pair's_order": {"agree": 2, "disagree": 0, "too_close_to_tell": 1}, "mean_difference": 0.00333, "mean_absolute_difference_as_percent_of_the_mean_size": 0.8, "mean_absolute_difference_in_changes_between_members_as_percent_of_their_mean_size": 9.1}}}]}